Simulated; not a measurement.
{"material": "amorphous SiO₂/largely crystalline HfO₂ with an oxide layer of 75% Mo and 25% Ba", "family": "dipole layers between amorphous silica and largely crystalline hafnia", "design": {"dopant": "Mo", "codopant": "Ba", "share": 25}, "added_cations_1e14_per_cm2": {"Ba": 1.81, "Mo": 5.44}, "method": "Learned potentials made this structure. NEP89 quenched the two films, and PET-MAD relaxed them, and then, with every mass set to 25 u, melted the middle of the stack at 5000 K, held it at 3200 K for 4.5 ps, cooled it to 1400 K in 9 ps and then to 100 K, and relaxed it. r²SCAN at 500 eV (PAW, Γ point, dipole correction) then relaxed it for up to 12 steps, towards 0.12 eV/Å. Atoms tagged 0 stayed where the potentials put them, and those tagged 2 moved as one body. The undoped stacks' and crystalline oxides' values were calculated beforehand in the DFT code, with the same PAW files. A threshold shift is the vacuum step of a blank, which is the same stack with a layer of HfO₂, less this stack's.", "check_against_measurements": "This method missed its check: for six elements, differences between mean shifts were 0.32 V off, where 0.25 was allowed and predicting no change gives 0.44. That supports a large change's direction, and not its size. The other quantities are unchecked. No measured shift was compared for Ba. No measured shift was compared for Mo.", "limits": "There is no silicon channel, gate metal or fixed charge, and the layer was put at the interface by hand. The potentials have no explicit long-range electrostatics. PET-MAD's energies favour large dipoles more than r²SCAN's do, so it probably exaggerates differences between layers. The slab's free faces can set its gap. The melt's height is fixed by an assumed volume for each oxide, which the added thickness mostly repeats.", "note": "This is one small glass. Its step scatters from glass to glass by 0.6 to 1.2 V, depending on the layer, so only the mean of many is a prediction. A state's shares are as the DFT code divides it among the atoms, and another division would give other shares.", "zero_of_the_shifts": "The blank only adds HfO₂ to HfO₂, which should shift nothing, yet its vacuum step lies 0.26 ± 0.05 V from that of the stack with no layer, for an unknown cause. So the zero of these shifts is unsure by about that much, and those from the blank were mostly more negative than the measured ones.", "threshold_shift_of_all_cells_V": {"mean": -0.727, "standard_error": 0.089, "cells": 125, "mean_from_the_stack_with_no_layer": -0.458}, "r2SCAN": {"vacuum_step_hafnia_less_silica_eV": -0.279, "slab_gap_eV": 0.938, "highest_filled_state_shares": {"O": 0.95, "Si": 0.0, "Hf": 0.04, "Ba": 0.0, "Mo": 0.0}, "lowest_empty_state_shares": {"O": 0.39, "Si": 0.01, "Hf": 0.0, "Ba": 0.0, "Mo": 0.59}, "threshold_shift_V": -1.396, "largest_force_left_eV_per_angstrom": 0.075, "dopants": {"Ba": {"effective_coordination_number": 6.74, "oxygen_bond_angstrom": 2.797, "share_of_its_oxygens_on_Si": 0.0, "share_of_its_oxygens_on_Hf": 0.67}, "Mo": {"effective_coordination_number": 3.94, "oxygen_bond_angstrom": 1.785, "share_of_its_oxygens_on_Si": 0.22, "share_of_its_oxygens_on_Hf": 0.35}}, "Si_O_Si_bridges": 45, "oxygens_on_one_Si": 6, "O_O_bonds": 0}, "structure_from_the_learned_potentials": {"cell_angstrom": [10.5, 10.5, 31.0], "elements": "O O O Si O O O Si Si Si O O O O Si O O O O O O O O O O Si Si O O O Si Si O Si O O Si O O O Si Si Si O Si O O Si O O O O O O O O Si O Si O O Si Si O Si O Si Si O Si O O O Hf O O Hf O O Hf O O O Hf O O Hf Hf Hf O O Hf Hf O O O Hf Hf O O O O O O O Hf O Hf Hf Hf O O O O O O O Hf O O Hf O O Hf O Hf O O O Hf Hf O Hf O O O O O O O O Hf Hf O Ba O Mo O O O O O O O O O O Mo Mo O O Ba O O Mo O O Mo O O Mo O", "tags": "1001110110101101100000101001101011100010000010100111001000101100001101112212211111121222211122112122221221111212122211112211211111112121122221211111111111111111111111111111", "positions_angstrom": [[1.011, 3.33, 10.348], [8.244, 7.063, 5.364], [1.873, 1.411, 7.183], [6.163, 2.637, 11.875], [1.958, 1.918, 12.462], [2.583, 6.114, 10.242], [1.326, 9.439, 7.452], [6.719, 6.609, 10.765], [10.087, 2.802, 9.777], [7.905, 9.722, 8.659], [7.741, 2.519, 12.219], [9.821, 8.393, 6.642], [0.261, 4.008, 12.823], [5.514, 1.228, 12.225], [4.308, 3.884, 6.572], [3.342, 10.493, 12.127], [5.17, 7.018, 10.387], [9.495, 9.501, 8.989], [7.973, 9.884, 5.448], [5.726, 4.216, 5.849], [7.394, 2.097, 5.716], [3.8, 10.243, 7.677], [0.845, 9.638, 12.179], [7.485, 3.846, 7.765], [7.347, 5.869, 9.498], [7.238, 3.66, 6.152], [0.405, 1.994, 6.932], [3.476, 3.726, 10.834], [9.858, 1.067, 13.291], [1.698, 5.361, 7.919], [5.457, 5.232, 13.035], [2.68, 9.256, 8.3], [5.847, 3.107, 10.324], [4.781, 10.43, 12.815], [9.573, 1.609, 10.716], [7.784, 0.582, 7.778], [1.443, 4.853, 6.388], [3.001, 4.612, 5.878], [5.679, 9.203, 12.216], [8.394, 4.509, 5.374], [8.338, 4.94, 8.623], [3.43, 1.327, 7.572], [1.965, 6.646, 8.858], [0.536, 7.417, 8.915], [7.033, 9.364, 11.351], [4.382, 4.26, 8.176], [9.21, 4.148, 9.714], [0.031, 8.687, 8.044], [7.431, 8.528, 7.62], [2.283, 9.672, 9.843], [7.639, 7.883, 11.146], [8.044, 10.382, 12.041], [0.649, 3.451, 6.295], [0.347, 5.81, 5.585], [6.836, 9.907, 9.838], [4.195, 2.248, 6.485], [9.213, 5.822, 5.9], [9.158, 5.789, 7.527], [8.802, 1.302, 12.089], [9.852, 1.128, 6.052], [4.096, 5.873, 12.396], [0.088, 10.099, 13.57], [8.248, 0.815, 6.224], [3.086, 7.684, 8.239], [8.273, 8.459, 6.205], [10.147, 2.132, 8.328], [3.743, 6.819, 11.146], [4.403, 3.305, 9.546], [3.798, 1.894, 9.044], [2.29, 9.492, 11.462], [2.966, 8.061, 11.765], [6.698, 5.76, 12.157], [9.22, 1.131, 23.361], [5.296, 9.967, 24.061], [8.294, 6.558, 15.078], [4.023, 2.825, 25.259], [5.496, 6.288, 23.749], [0.184, 2.611, 21.623], [9.522, 8.102, 22.862], [4.494, 4.457, 20.932], [2.071, 8.366, 20.231], [0.429, 4.508, 19.742], [4.428, 9.616, 21.458], [2.916, 7.85, 25.005], [9.463, 1.026, 16.675], [1.128, 4.501, 23.566], [5.39, 2.755, 23.719], [7.85, 1.088, 24.897], [0.458, 6.497, 23.549], [0.628, 9.939, 17.966], [2.71, 7.157, 14.551], [0.644, 9.564, 19.836], [2.676, 4.504, 24.868], [3.477, 9.805, 25.454], [8.989, 3.901, 23.105], [7.302, 6.985, 22.723], [0.058, 2.699, 23.826], [3.836, 1.081, 21.083], [6.095, 8.236, 24.55], [6.944, 6.075, 25.246], [3.882, 4.408, 23.223], [6.41, 4.473, 23.342], [6.954, 9.725, 21.485], [8.81, 9.609, 24.859], [1.222, 8.446, 24.096], [1.049, 6.375, 20.323], [7.916, 0.3, 19.277], [5.928, 9.41, 19.73], [9.213, 4.037, 21.054], [8.071, 7.71, 24.42], [4.233, 7.891, 16.651], [9.219, 2.758, 25.378], [5.815, 10.002, 17.422], [1.545, 2.834, 25.431], [1.646, 6.259, 25.31], [1.2, 0.842, 23.89], [3.278, 0.017, 16.599], [8.329, 7.194, 20.954], [3.06, 3.026, 20.338], [5.12, 2.619, 21.649], [10.307, 9.938, 23.297], [3.95, 7.878, 23.347], [10.023, 5.884, 21.742], [8.087, 0.811, 21.444], [6.234, 0.145, 25.636], [3.647, 6.367, 18.347], [9.891, 10.282, 21.325], [3.051, 5.827, 20.263], [3.461, 5.166, 16.543], [3.645, 7.684, 21.333], [1.217, 2.597, 19.802], [4.846, 4.759, 18.96], [7.982, 4.401, 24.744], [5.093, 6.256, 21.67], [6.513, 1.026, 23.332], [1.911, 6.808, 22.153], [2.69, 4.215, 13.636], [6.744, 2.84, 25.227], [9.374, 6.134, 24.756], [3.9, 1.028, 23.383], [4.101, 6.116, 25.268], [1.199, 0.679, 16.582], [2.775, 1.224, 25.029], [7.287, 8.001, 19.5], [4.44, 2.544, 17.662], [5.134, 5.581, 14.584], [8.483, 1.544, 18.052], [8.183, 5.447, 20.024], [5.504, 3.639, 12.947], [9.606, 2.526, 19.013], [6.493, 8.771, 15.164], [8.839, 8.554, 16.756], [7.151, 2.481, 17.493], [1.108, 2.43, 15.291], [1.747, 2.11, 17.916], [4.936, 0.779, 19.515], [9.227, 3.879, 15.425], [1.962, 3.482, 11.951], [3.211, 5.582, 14.827], [1.677, 6.504, 18.277], [4.543, 7.915, 19.383], [9.53, 6.037, 17.556], [10.058, 7.775, 19.87], [1.052, 10.209, 14.822], [4.718, 9.494, 16.166], [1.068, 5.286, 15.391], [4.669, 10.353, 14.417], [8.212, 8.272, 15.186], [1.89, 0.663, 20.463], [7.762, 2.635, 20.962], [0.268, 3.856, 14.697], [9.391, 9.016, 13.926]]}, "structure_after_r2SCAN": {"cell_angstrom": [10.5, 10.5, 31.0], "elements": "O O O Si O O O Si Si Si O O O O Si O O O O O O O O O O Si Si O O O Si Si O Si O O Si O O O Si Si Si O Si O O Si O O O O O O O O Si O Si O O Si Si O Si O Si Si O Si O O O Hf O O Hf O O Hf O O O Hf O O Hf Hf Hf O O Hf Hf O O O Hf Hf O O O O O O O Hf O Hf Hf Hf O O O O O O O Hf O O Hf O O Hf O Hf O O O Hf Hf O Hf O O O O O O O O Hf Hf O Ba O Mo O O O O O O O O O O Mo Mo O O Ba O O Mo O O Mo O O Mo O", "tags": "1001110110101101100000101001101011100010000010100111001000101100001101112212211111121222211122112122221221111212122211112211211111112121122221211111111111111111111111111111", "positions_angstrom": [[1.078, 3.39, 10.298], [8.244, 7.063, 5.364], [1.873, 1.411, 7.183], [6.24, 2.627, 11.771], [2.054, 1.949, 12.369], [2.609, 6.113, 10.23], [1.326, 9.439, 7.452], [6.752, 6.617, 10.766], [10.151, 2.833, 9.772], [7.905, 9.722, 8.659], [7.8, 2.512, 12.182], [9.821, 8.393, 6.642], [0.308, 4.044, 12.721], [5.596, 1.194, 11.989], [4.308, 3.884, 6.572], [3.446, 10.458, 12.208], [5.213, 7.052, 10.366], [9.495, 9.501, 8.989], [7.973, 9.884, 5.448], [5.726, 4.216, 5.849], [7.394, 2.097, 5.716], [3.8, 10.243, 7.677], [0.945, 9.739, 12.187], [7.485, 3.846, 7.765], [7.36, 5.88, 9.486], [7.238, 3.66, 6.152], [0.405, 1.994, 6.932], [3.562, 3.758, 10.808], [9.947, 1.161, 13.299], [1.698, 5.361, 7.919], [5.469, 5.181, 12.99], [2.68, 9.256, 8.3], [5.927, 3.125, 10.229], [4.928, 10.476, 12.794], [9.674, 1.636, 10.722], [7.784, 0.582, 7.778], [1.443, 4.853, 6.388], [3.001, 4.612, 5.878], [5.794, 9.198, 12.26], [8.394, 4.509, 5.374], [8.338, 4.94, 8.623], [3.43, 1.327, 7.572], [1.965, 6.646, 8.858], [0.536, 7.417, 8.915], [7.132, 9.361, 11.375], [4.382, 4.26, 8.176], [9.227, 4.152, 9.703], [0.031, 8.687, 8.044], [7.431, 8.528, 7.62], [2.336, 9.712, 9.847], [7.706, 7.869, 11.144], [8.177, 10.37, 12.034], [0.649, 3.451, 6.295], [0.347, 5.81, 5.585], [6.879, 9.903, 9.867], [4.195, 2.248, 6.485], [9.213, 5.822, 5.9], [9.158, 5.789, 7.527], [8.894, 1.316, 12.084], [9.852, 1.128, 6.052], [4.151, 5.902, 12.358], [0.28, 10.256, 13.605], [8.248, 0.815, 6.224], [3.086, 7.684, 8.239], [8.273, 8.459, 6.205], [10.147, 2.132, 8.328], [3.783, 6.834, 11.113], [4.453, 3.293, 9.52], [3.798, 1.894, 9.044], [2.376, 9.531, 11.472], [2.992, 8.066, 11.723], [6.722, 5.744, 12.14], [9.646, 1.538, 23.346], [5.722, 10.375, 24.047], [8.587, 6.721, 15.228], [4.448, 3.232, 25.244], [5.921, 6.695, 23.734], [0.61, 3.002, 21.576], [9.946, 8.507, 22.839], [4.904, 4.858, 20.905], [2.453, 8.757, 20.27], [0.848, 4.898, 19.724], [4.812, 10.02, 21.417], [3.342, 8.258, 24.991], [9.83, 1.293, 16.71], [1.554, 4.908, 23.551], [5.815, 3.162, 23.704], [8.275, 1.495, 24.882], [0.884, 6.904, 23.534], [1.042, 10.171, 17.928], [3.001, 7.337, 14.564], [1.037, 9.935, 19.826], [3.101, 4.911, 24.854], [3.902, 10.213, 25.439], [9.412, 4.291, 23.086], [7.726, 7.376, 22.714], [0.483, 3.106, 23.811], [4.232, 1.481, 21.054], [6.521, 8.644, 24.536], [7.37, 6.483, 25.231], [4.308, 4.815, 23.208], [6.836, 4.881, 23.327], [7.335, 10.134, 21.494], [9.236, 10.016, 24.844], [1.647, 8.853, 24.081], [1.462, 6.767, 20.336], [8.31, 0.697, 19.279], [6.308, 9.802, 19.734], [9.638, 4.429, 21.049], [8.496, 8.117, 24.406], [4.526, 8.175, 16.644], [9.644, 3.165, 25.364], [6.147, 10.294, 17.399], [1.97, 3.241, 25.416], [2.072, 6.667, 25.295], [1.626, 1.249, 23.876], [3.613, 0.31, 16.564], [8.738, 7.592, 20.953], [3.474, 3.414, 20.234], [5.51, 3.024, 21.617], [10.733, 10.345, 23.282], [4.375, 8.285, 23.332], [10.443, 6.277, 21.733], [8.485, 1.207, 21.475], [6.659, 0.552, 25.622], [4.03, 6.756, 18.336], [10.296, 10.677, 21.31], [3.462, 6.223, 20.247], [3.578, 5.447, 16.571], [4.058, 8.069, 21.33], [1.62, 2.973, 19.749], [5.244, 5.166, 18.904], [8.408, 4.809, 24.729], [5.518, 6.647, 21.639], [6.939, 1.434, 23.317], [2.352, 7.177, 22.16], [2.7, 4.313, 13.539], [7.169, 3.248, 25.212], [9.8, 6.541, 24.742], [4.325, 1.436, 23.368], [4.526, 6.523, 25.253], [1.541, 0.934, 16.574], [3.201, 1.632, 25.015], [7.67, 8.402, 19.523], [4.824, 2.925, 17.647], [5.154, 5.447, 14.548], [8.852, 1.918, 18.041], [8.603, 5.839, 20.012], [5.518, 3.59, 12.837], [9.994, 2.961, 18.919], [6.756, 8.944, 15.19], [9.097, 8.81, 16.823], [7.49, 2.773, 17.422], [1.282, 2.635, 15.211], [2.081, 2.42, 17.836], [5.338, 1.18, 19.488], [9.38, 3.991, 15.315], [2.054, 3.534, 11.915], [3.24, 5.716, 14.869], [2.063, 6.904, 18.275], [4.92, 8.308, 19.359], [9.929, 6.318, 17.651], [10.457, 8.151, 19.859], [1.298, 10.448, 14.797], [5.042, 9.769, 16.164], [1.22, 5.485, 15.281], [4.988, 10.589, 14.387], [8.472, 8.438, 15.278], [2.289, 1.058, 20.403], [8.195, 3.012, 20.922], [0.407, 4.006, 14.588], [9.634, 9.14, 13.998]]}, "run_times": ["melt and quench of 2 cells with the learned potential PET-MAD, 64 runs (172 atoms): 2,215 to 5,011 s each on 4 vCPUs (AMD EPYC, Intel Xeon).", "r²SCAN relaxation, 128 runs (172 atoms): 112 to 2,247 s each on 16 vCPUs (AMD EPYC, Intel Xeon).", "HSE06 single point, 4 runs (172 atoms): 556 to 752 s each on 16 vCPUs (AMD EPYC, Intel Xeon)."]}